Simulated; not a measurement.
{"formula": "Ti8GeSi7", "space_group": "P-1", "property": "dilute substitutional solute", "of": {"solute": "Y"}, "method": {"name": "r²SCAN supercell, relaxed in a fixed cell and corrected for its strain", "program": "dft", "known_error": "In pure non-magnetic metals, plain r²SCAN missed 22 measured heats of solution by 0.13 eV on average and up to 0.5, 32 changes of volume by 0.6 Å³ and up to 3.8, with transition metals' the worst, and 18 bindings with a vacancy by 0.07 eV and up to 0.2, and all three heats at saturation were 0.3 to 0.7 eV too high; no compound was checked."}, "notes": ["One atom of Y took the place of one of Ti or Si or Ge in a supercell of 64 atoms that repeats every 9.8 Å, and the atoms were relaxed in the fixed cell. Each of 16 unlike sites was calculated.", "An element's sites are numbered in the order in which the structure lists them."], "structure": {"cell": {"a": 8.227, "b": 8.233, "c": 8.837, "alpha": 110.16, "beta": 110.12, "gamma": 105.11}, "sites": [["Ti", "2i", 0.0361, 0.2114, 0.3754], ["Ti", "2i", 0.0871, 0.405, 0.1279], ["Ti", "2i", 0.1625, 0.8411, 0.3771], ["Ti", "2i", 0.2143, 0.0393, 0.1246], ["Ti", "2i", 0.2862, 0.4585, 0.872], ["Ti", "2i", 0.3359, 0.6592, 0.6243], ["Ti", "2i", 0.4129, 0.0894, 0.8751], ["Ti", "2i", 0.4608, 0.2888, 0.6227], ["Ge", "2i", 0.2594, 0.7118, 0.1248], ["Si", "2i", 0.0121, 0.4679, 0.625], ["Si", "2i", 0.0934, 0.1368, 0.8748], ["Si", "2i", 0.1565, 0.112, 0.625], ["Si", "2i", 0.2382, 0.7831, 0.8725], ["Si", "2i", 0.344, 0.3869, 0.3751], ["Si", "2i", 0.4068, 0.3622, 0.1249], ["Si", "2i", 0.49, 0.0353, 0.3773]], "relaxed_in": "r²SCAN", "starting_structure": "an ordered model of a disordered alloy, made by putting other elements into a structure from the Materials Project or the Crystallography Open Database and relaxing it with the learned potential PET-OMat"}, "values": {"replaces": "Ti", "site": ["Ti", "2i", 0.2143, 0.0393, 0.1246], "heat_of_solution_from_its_element_eV": -0.23, "chemical_potential_of_the_replaced_atom_for_that_heat_from_its_element_eV": -1.33, "heat_of_solution_at_saturation_eV": 1.83, "change_of_volume_Å3_per_solute_atom": 13.2}, "ground_state": {"method": "r²SCAN", "program": "dft", "energy_above_hull_meV_per_atom": 8, "magnetic_order": "none"}, "notes_on_the_results": {"notes": ["Its heat of solution on Ti4 is −0.23 eV, counted from hcp Y (space group P6_3/mmc, ferromagnetic in r²SCAN, unlike the real metal; the moments lower that metal by about 40 meV per Y atom), so dissolving it gives off heat. That is for the growth of the host that favours the solute most, with a chemical potential, counted from the element at 0 K, of −1.33 eV for Ti, in equilibrium with elemental Ge and solid Ti₅Ge₄ from the Materials Project. The heat would be −0.23 eV on Ti7, −0.21 eV on Ti3, −0.21 eV on Ti5, −0.21 eV on Ti2, −0.17 eV on Ti8, −0.16 eV on Ti6, −0.14 eV on Ti1, 4.27 eV on Si4, 4.27 eV on Si7, 4.31 eV on Ge, 4.40 eV on Si2, 4.44 eV on Si1, 4.46 eV on Si6, 4.56 eV on Si5 and 4.62 eV on Si3, in the growth that favours each. At saturation the heat on Ti4 is 1.83 eV, with chemical potentials, counted from the elements at 0 K, of −2.06 eV for Y and −1.33 eV for Ti, in equilibrium with elemental Ge, solid Ti₅Ge₄ from the Materials Project and solid Y₃Ge₅ from the Materials Project. The higher the heat at saturation, the less dissolves.", "With the Y on Ti4, relaxing moves the nearest atoms: 6 Si by 0.09 Å outwards on average; 1 Ge by 0.07 Å outwards. The Y ends 0.03 Å off the site, and as nearest neighbours has 6 Si at 2.67 to 2.81 Å and 1 Ge at 2.88 Å. By the cell's stress and the host's bulk modulus, each atom of Y would swell the crystal by 13.2 Å³, or 89% of a mean atom's volume. For the fixed cell's strain, 0.06 eV has been taken off its energy there. For a large misfit, larger cells changed the heats by up to 0.2 eV in our three tests, and may change them by more. This state has no moments, and no run started with one on the solute.", "On Ti7 the Y would change the volume by +13.2 Å³, and has 6 Si at 2.65 to 2.85 Å and 1 Ge at 2.83 Å. On Ti3 it would change the volume by +13.2 Å³, and has 6 Si at 2.67 to 2.84 Å and 1 Ge at 2.68 Å. On Ti5 it would change the volume by +13.2 Å³, and has 6 Si at 2.66 to 2.87 Å, 1 Ge at 2.69 Å and 1 Ti at 3.19 Å. On Ti2 it would change the volume by +13.2 Å³, and has 2 Ge at 2.67 Å and 5 Si at 2.66 to 2.85 Å. On Si4 it would change the volume by +14.7 Å³, ends 0.72 Å off the site, and has 5 Ti at 2.52 to 2.93 Å, 2 Si at 2.79 to 2.93 Å and 1 Ge at 2.82 Å. On Ge it would change the volume by +12.8 Å³, ends 0.68 Å off the site, and has 6 Ti at 2.54 to 3.04 Å and 3 Si at 2.78 to 2.96 Å.", "No site between the atoms was calculated. Each cell was relaxed again after the Y had been pushed 0.3 Å off its place, so that no symmetry could hold it. That gained no more than 0.02 eV. A lower form may still have been missed. Zero-point motion and the entropy of vibrations are left out."]}, "run_times": {"this_property": ["Choice of a supercell: 3 s on 16 vCPUs (AMD EPYC).", "r²SCAN single point (32 atoms, 288 k-points): 4 s on one H100 GPU.", "r²SCAN single point, 34 runs: from 56 s (32 atoms, 288 k-points) to 6.4 min (64 atoms, 144 k-points) on 16 vCPUs (AMD EPYC), summing to 98 min.", "r²SCAN relaxation in a fixed cell, 48 runs (64 atoms, 16 k-points): from 46 s (4 steps) to 2.0 min (7 steps) on 16 vCPUs (AMD EPYC), summing to 54 min.", "Together these used 41 vCPU-hours and 4 s of an H100.", "Its runs, timed or not, include those on the perfect crystal, but not any shared ones behind its elements' energies and its competing phases."]}}